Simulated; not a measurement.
{"material": "amorphous Ho₀.₇Ti₀.₃O₁.₂N₀.₃ on GaN", "family": "amorphous insulators on GaN and silicon carbide", "design": {"channel": "GaN", "host": "Ho", "guest": "Ti", "share": 0.3, "nitrogen": 0.2}, "what": "one periodic stack of amorphous Ho₀.₇Ti₀.₃O₁.₂N₀.₃ and GaN(0001), with two interfaces", "formula": "Ga120Ho30Ti13H18N134O59", "method": "Quenched from the melt with the learned potential PET-MAD, and partly relaxed in r²SCAN (our DFT code) with the channel's inner planes held. The barriers use this stack's line-up, HSE06 edges for the channel, and dielectric-dependent PBE0 edges for the vibrating glass. The channel is two mirrored halves, whose backs are capped with hydrogen and face each other across a gap.", "check_against_measurements": {"summary": "Barriers for holes were compared with 18 photoemission values from three groups, mostly of simple oxides on GaN. A change of insulator within one group's values was 0.63 eV off, against 1.03 eV for predicting no change, but among the metal oxides alone it was hardly better than predicting no change. Barriers for electrons failed the same check (1.6 eV off, no better than no change), and oxynitrides, the interface's own dipole and the other properties are unchecked.", "properties": {"barrier for holes": {"bar": "missed, with an error in a change of 0.63 eV, where 0.5 was allowed and predicting no change gives 1.03", "least_change_taken_as_resolved": "0.65 eV"}}, "failed": {"barrier for electrons": "an error in a change of 1.63 eV, against a bar of 0.50 and 1.60 for predicting no change"}}, "known_limit": "Against 12 measured cases on GaN and SiC, ten of this method's conduction edges were within about 0.8 eV, as often high as low. MgO's was about 3 eV too low, and that of an oxide of Al and Ti 1.5 eV too high. So a change in the barrier for electrons between insulators was no better than predicting none. Where our DFT code holds a lanthanide's 4f shell in the core, it uses pslibrary's PAW files with an added f projector. That projector was set by agreement with VASP, so a repeat in VASP isn't wholly independent.", "caveats": ["The learned potential treated Ho as Y. DFT has Ho with its 4f shell in the core, so the edges leave out any 4f levels.", "By our own rule, a cell is partly crystallised if its cations' strongest Bragg peak is over half a perfect crystal's. Glassy ones have 0.15 to 0.4 of it, and some lie between.", "The hybrid's gaps of these glasses can miss those of real films by about 2 eV either way. Silica's is 9.9 eV against a measured 8.9 (Afanas'ev and Stesmans, 2000), and MgO's barriers on GaN are 2.3 eV for holes and 0.1 for electrons, against a measured 1.2 and 2.8 (Supardan and colleagues, 2019)."], "quench_ps": 13.8, "partly_crystallised": false, "strongest_bragg_peak_of_the_cations": 0.223, "barriers_ev": {"electrons": 0.833, "holes": 0.297}, "r2scan_gap_at_one_k_point_ev": 1.403, "largest_force_left_ev_angstrom": 0.12, "structure_from_learned_potential": {"lattice_angstrom": [[9.567, 5.524, 0.0], [-9.567, 5.524, 0.0], [0.0, 0.0, 46.121]], "sites_fractional": [["Ga", 0.003, 0.5064, 0.6009], ["Ga", 0.1631, 0.8465, 0.6092], ["Ga", 0.9832, 0.9965, 0.608], ["Ga", 0.1721, 0.3302, 0.6091], ["Ga", 0.3146, 0.6595, 0.6121], ["Ga", 0.3386, 0.1666, 0.6091], ["Ga", 0.4956, 0.5048, 0.6094], ["Ga", 0.6538, 0.8254, 0.6064], ["Ga", 0.5008, 1.0, 0.6083], ["Ga", 0.6636, 0.3352, 0.6095], ["Ga", 0.8301, 0.664, 0.6106], ["Ga", 0.8419, 0.1886, 0.6053], ["N", 0.163, 0.6786, 0.5939], ["N", 0.3361, 0.0021, 0.5942], ["N", 0.1628, 0.1585, 0.5955], ["N", 0.3297, 0.5016, 0.5949], ["N", 0.4859, 0.8254, 0.5948], ["N", 0.499, 0.3384, 0.5947], ["N", 0.6655, 0.6642, 0.5945], ["N", 0.8219, 0.0053, 0.5944], ["N", 0.666, 0.173, 0.594], ["N", 0.8313, 0.4992, 0.5949], ["N", 0.9901, 0.8331, 0.5947], ["N", 0.0133, 0.3444, 0.5923], ["Ga", 0.1693, 0.6704, 0.5515], ["Ga", 0.3339, 0.0005, 0.5521], ["Ga", 0.1666, 0.1653, 0.5526], ["Ga", 0.3332, 0.5008, 0.5527], ["Ga", 0.4973, 0.832, 0.5525], ["Ga", 0.4996, 0.3342, 0.5524], ["Ga", 0.6664, 0.6655, 0.5522], ["Ga", 0.8317, 0.0001, 0.5519], ["Ga", 0.6655, 0.1673, 0.5519], ["Ga", 0.8311, 0.5, 0.5516], ["Ga", 0.9986, 0.8329, 0.5525], ["Ga", 0.0025, 0.3338, 0.5503], ["N", 0.0, 0.5, 0.5382], ["N", 0.1667, 0.8333, 0.5382], ["N", 0.0, 0.0, 0.5382], ["N", 0.1667, 0.3333, 0.5382], ["N", 0.3333, 0.6667, 0.5382], ["N", 0.3333, 0.1667, 0.5382], ["N", 0.5, 0.5, 0.5382], ["N", 0.6667, 0.8333, 0.5382], ["N", 0.5, 0.0, 0.5382], ["N", 0.6667, 0.3333, 0.5382], ["N", 0.8333, 0.6667, 0.5382], ["N", 0.8333, 0.1667, 0.5382], ["Ga", 0.0, 0.5, 0.4957], ["Ga", 0.1667, 0.8333, 0.4957], ["Ga", 0.0, 0.0, 0.4957], ["Ga", 0.1667, 0.3333, 0.4957], ["Ga", 0.3333, 0.6667, 0.4957], ["Ga", 0.3333, 0.1667, 0.4957], ["Ga", 0.5, 0.5, 0.4957], ["Ga", 0.6667, 0.8333, 0.4957], ["Ga", 0.5, 0.0, 0.4957], ["Ga", 0.6667, 0.3333, 0.4957], ["Ga", 0.8333, 0.6667, 0.4957], ["Ga", 0.8333, 0.1667, 0.4957], ["N", 0.1667, 0.6667, 0.4818], ["N", 0.3333, 1.0, 0.4818], ["N", 0.1667, 0.1667, 0.4818], ["N", 0.3333, 0.5, 0.4818], ["N", 0.5, 0.8333, 0.4818], ["N", 0.5, 0.3333, 0.4818], ["N", 0.6667, 0.6667, 0.4818], ["N", 0.8333, 1.0, 0.4818], ["N", 0.6667, 0.1667, 0.4818], ["N", 0.8333, 0.5, 0.4818], ["N", 0.0, 0.8333, 0.4818], ["N", 1.0, 0.3333, 0.4818], ["Ga", 0.1667, 0.6667, 0.4394], ["Ga", 0.3333, 1.0, 0.4394], ["Ga", 0.1667, 0.1667, 0.4394], ["Ga", 0.3333, 0.5, 0.4394], ["Ga", 0.5, 0.8333, 0.4394], ["Ga", 0.5, 0.3333, 0.4394], ["Ga", 0.6667, 0.6667, 0.4394], ["Ga", 0.8333, 1.0, 0.4394], ["Ga", 0.6667, 0.1667, 0.4394], ["Ga", 0.8333, 0.5, 0.4394], ["Ga", 0.0, 0.8333, 0.4394], ["Ga", 1.0, 0.3333, 0.4394], ["N", 0.0, 0.5, 0.4255], ["N", 0.1667, 0.8333, 0.4255], ["N", 0.0, 0.0, 0.4255], ["N", 0.1667, 0.3333, 0.4255], ["N", 0.3333, 0.6667, 0.4255], ["N", 0.3333, 0.1667, 0.4255], ["N", 0.5, 0.5, 0.4255], ["N", 0.6667, 0.8333, 0.4255], ["N", 0.5, 0.0, 0.4255], ["N", 0.6667, 0.3333, 0.4255], ["N", 0.8333, 0.6667, 0.4255], ["N", 0.8333, 0.1667, 0.4255], ["Ga", 0.0, 0.5, 0.3831], ["Ga", 0.1667, 0.8333, 0.3831], ["Ga", 0.0, 0.0, 0.3831], ["Ga", 0.1667, 0.3333, 0.3831], ["Ga", 0.3333, 0.6667, 0.3831], ["Ga", 0.3333, 0.1667, 0.3831], ["Ga", 0.5, 0.5, 0.3831], ["Ga", 0.6667, 0.8333, 0.3831], ["Ga", 0.5, 0.0, 0.3831], ["Ga", 0.6667, 0.3333, 0.3831], ["Ga", 0.8333, 0.6667, 0.3831], ["Ga", 0.8333, 0.1667, 0.3831], ["N", 0.1667, 0.6667, 0.3692], ["N", 0.3333, 1.0, 0.3692], ["N", 0.1667, 0.1667, 0.3692], ["N", 0.3333, 0.5, 0.3692], ["N", 0.5, 0.8333, 0.3692], ["N", 0.5, 0.3333, 0.3692], ["N", 0.6667, 0.6667, 0.3692], ["N", 0.8333, 1.0, 0.3692], ["N", 0.6667, 0.1667, 0.3692], ["N", 0.8333, 0.5, 0.3692], ["N", 0.0, 0.8333, 0.3692], ["N", 1.0, 0.3333, 0.3692], ["H", 0.3333, 1.0, 0.3471], ["H", 0.1667, 0.1667, 0.3471], ["H", 0.3333, 0.5, 0.3471], ["H", 0.5, 0.8333, 0.3471], ["H", 0.6667, 0.6667, 0.3471], ["H", 0.6667, 0.1667, 0.3471], ["H", 0.8333, 0.5, 0.3471], ["H", 0.0, 0.8333, 0.3471], ["H", 1.0, 0.3333, 0.3471], ["Ga", 0.0025, 0.4995, 0.9991], ["Ga", 0.1627, 0.8335, 0.9972], ["Ga", 0.001, 0.0035, 0.9979], ["Ga", 0.1762, 0.3395, 0.9986], ["Ga", 0.3343, 0.6709, 0.0007], ["Ga", 0.3355, 0.1667, 0.9969], ["Ga", 0.5013, 0.4996, 0.0091], ["Ga", 0.6633, 0.8281, 0.9939], ["Ga", 0.4953, 0.9937, 0.0022], ["Ga", 0.6627, 0.3293, 0.0082], ["Ga", 0.8203, 0.6454, 0.9949], ["Ga", 0.8356, 0.1762, 0.9999], ["N", 0.1654, 0.6683, 0.0134], ["N", 0.3287, 0.9977, 0.0138], ["N", 0.1687, 0.1681, 0.0129], ["N", 0.3364, 0.5043, 0.0154], ["N", 0.5044, 0.8304, 0.0142], ["N", 0.4978, 0.3316, 0.0161], ["N", 0.6692, 0.6685, 0.0133], ["N", 0.8293, 0.0008, 0.011], ["N", 0.6631, 0.163, 0.0157], ["N", 0.8337, 0.4944, 0.0146], ["N", 0.9901, 0.826, 0.0106], ["N", 0.0074, 0.3363, 0.0133], ["Ga", 0.1666, 0.668, 0.0557], ["Ga", 0.3317, 0.9993, 0.0557], ["Ga", 0.1667, 0.1664, 0.0552], ["Ga", 0.3313, 0.5004, 0.0576], ["Ga", 0.5016, 0.8324, 0.056], ["Ga", 0.4978, 0.3308, 0.0586], ["Ga", 0.6704, 0.6707, 0.0562], ["Ga", 0.8325, 0.9993, 0.0545], ["Ga", 0.6664, 0.1643, 0.0578], ["Ga", 0.8357, 0.5021, 0.0569], ["Ga", 0.9991, 0.8326, 0.0542], ["Ga", 0.0014, 0.334, 0.0558], ["N", 0.0, 0.5, 0.0702], ["N", 0.1667, 0.8333, 0.0702], ["N", 0.0, 0.0, 0.0702], ["N", 0.1667, 0.3333, 0.0702], ["N", 0.3333, 0.6667, 0.0702], ["N", 0.3333, 0.1667, 0.0702], ["N", 0.5, 0.5, 0.0702], ["N", 0.6667, 0.8333, 0.0702], ["N", 0.5, 0.0, 0.0702], ["N", 0.6667, 0.3333, 0.0702], ["N", 0.8333, 0.6667, 0.0702], ["N", 0.8333, 0.1667, 0.0702], ["Ga", 0.0, 0.5, 0.1126], ["Ga", 0.1667, 0.8333, 0.1126], ["Ga", 0.0, 0.0, 0.1126], ["Ga", 0.1667, 0.3333, 0.1126], ["Ga", 0.3333, 0.6667, 0.1126], ["Ga", 0.3333, 0.1667, 0.1126], ["Ga", 0.5, 0.5, 0.1126], ["Ga", 0.6667, 0.8333, 0.1126], ["Ga", 0.5, 0.0, 0.1126], ["Ga", 0.6667, 0.3333, 0.1126], ["Ga", 0.8333, 0.6667, 0.1126], ["Ga", 0.8333, 0.1667, 0.1126], ["N", 0.1667, 0.6667, 0.1265], ["N", 0.3333, 1.0, 0.1265], ["N", 0.1667, 0.1667, 0.1265], ["N", 0.3333, 0.5, 0.1265], ["N", 0.5, 0.8333, 0.1265], ["N", 0.5, 0.3333, 0.1265], ["N", 0.6667, 0.6667, 0.1265], ["N", 0.8333, 1.0, 0.1265], ["N", 0.6667, 0.1667, 0.1265], ["N", 0.8333, 0.5, 0.1265], ["N", 0.0, 0.8333, 0.1265], ["N", 1.0, 0.3333, 0.1265], ["Ga", 0.1667, 0.6667, 0.1689], ["Ga", 0.3333, 1.0, 0.1689], ["Ga", 0.1667, 0.1667, 0.1689], ["Ga", 0.3333, 0.5, 0.1689], ["Ga", 0.5, 0.8333, 0.1689], ["Ga", 0.5, 0.3333, 0.1689], ["Ga", 0.6667, 0.6667, 0.1689], ["Ga", 0.8333, 1.0, 0.1689], ["Ga", 0.6667, 0.1667, 0.1689], ["Ga", 0.8333, 0.5, 0.1689], ["Ga", 0.0, 0.8333, 0.1689], ["Ga", 1.0, 0.3333, 0.1689], ["N", 0.0, 0.5, 0.1828], ["N", 0.1667, 0.8333, 0.1828], ["N", 0.0, 0.0, 0.1828], ["N", 0.1667, 0.3333, 0.1828], ["N", 0.3333, 0.6667, 0.1828], ["N", 0.3333, 0.1667, 0.1828], ["N", 0.5, 0.5, 0.1828], ["N", 0.6667, 0.8333, 0.1828], ["N", 0.5, 0.0, 0.1828], ["N", 0.6667, 0.3333, 0.1828], ["N", 0.8333, 0.6667, 0.1828], ["N", 0.8333, 0.1667, 0.1828], ["Ga", 0.0, 0.5, 0.2252], ["Ga", 0.1667, 0.8333, 0.2252], ["Ga", 0.0, 0.0, 0.2252], ["Ga", 0.1667, 0.3333, 0.2252], ["Ga", 0.3333, 0.6667, 0.2252], ["Ga", 0.3333, 0.1667, 0.2252], ["Ga", 0.5, 0.5, 0.2252], ["Ga", 0.6667, 0.8333, 0.2252], ["Ga", 0.5, 0.0, 0.2252], ["Ga", 0.6667, 0.3333, 0.2252], ["Ga", 0.8333, 0.6667, 0.2252], ["Ga", 0.8333, 0.1667, 0.2252], ["N", 0.1667, 0.6667, 0.2391], ["N", 0.3333, 1.0, 0.2391], ["N", 0.1667, 0.1667, 0.2391], ["N", 0.3333, 0.5, 0.2391], ["N", 0.5, 0.8333, 0.2391], ["N", 0.5, 0.3333, 0.2391], ["N", 0.6667, 0.6667, 0.2391], ["N", 0.8333, 1.0, 0.2391], ["N", 0.6667, 0.1667, 0.2391], ["N", 0.8333, 0.5, 0.2391], ["N", 0.0, 0.8333, 0.2391], ["N", 1.0, 0.3333, 0.2391], ["H", 0.3333, 1.0, 0.2612], ["H", 0.1667, 0.1667, 0.2612], ["H", 0.3333, 0.5, 0.2612], ["H", 0.5, 0.8333, 0.2612], ["H", 0.6667, 0.6667, 0.2612], ["H", 0.6667, 0.1667, 0.2612], ["H", 0.8333, 0.5, 0.2612], ["H", 0.0, 0.8333, 0.2612], ["H", 1.0, 0.3333, 0.2612], ["O", 0.6982, 0.5364, 0.8072], ["Ti", 0.5456, 0.5299, 0.8286], ["Ho", 0.07, 0.4082, 0.6693], ["Ho", 0.3722, 0.0211, 0.9354], ["Ho", 0.9456, 0.2935, 0.8108], ["O", 0.095, 0.4235, 0.7185], ["O", 0.5967, 0.1535, 0.9156], ["O", 0.6401, 0.8084, 0.6461], ["O", 0.104, 0.2717, 0.8361], ["O", 0.5405, 0.1611, 0.8571], ["O", 0.0093, 0.0178, 0.9576], ["O", 0.8319, 0.6485, 0.6503], ["O", 0.6877, 0.622, 0.7044], ["O", 0.387, 0.4077, 0.9082], ["O", 0.1721, 0.8356, 0.9568], ["Ti", 0.9797, 0.7528, 0.7549], ["O", 0.1587, 0.8907, 0.6474], ["N", 0.6622, 0.8693, 0.7588], ["Ho", 0.4431, 0.5709, 0.9407], ["O", 0.8758, 0.8781, 0.8936], ["Ti", 0.6272, 0.7093, 0.7326], ["O", 0.4797, 0.5015, 0.6504], ["O", 0.894, 0.0437, 0.7318], ["Ho", 0.8777, 0.7517, 0.8284], ["Ho", 0.1487, 0.7499, 0.6805], ["O", 0.4285, 0.653, 0.7286], ["O", 0.6558, 0.1067, 0.7999], ["N", 0.7952, 0.7272, 0.7588], ["N", 0.0253, 0.8487, 0.7048], ["Ho", 0.5891, 0.853, 0.8062], ["Ho", 0.4522, 0.7006, 0.6757], ["O", 0.6633, 0.6703, 0.8532], ["O", 0.0784, 0.5234, 0.8946], ["Ho", 0.407, 0.253, 0.7475], ["O", 0.9673, 0.6895, 0.866], ["N", 0.4128, 0.3767, 0.8467], ["Ti", 0.7126, 0.9982, 0.7258], ["N", 0.7694, 0.3837, 0.8882], ["Ho", 0.7881, 0.3949, 0.9389], ["O", 0.7123, 0.129, 0.697], ["Ho", 0.0699, 0.2412, 0.7432], ["O", 0.334, 0.6632, 0.9609], ["Ho", 0.6877, 0.0315, 0.9397], ["N", 0.3727, 0.1931, 0.9579], ["O", 0.3799, 0.8289, 0.7905], ["Ti", 0.8672, 0.9377, 0.7706], ["Ho", 0.3658, 0.8463, 0.7426], ["O", 0.5318, 0.3083, 0.7017], ["Ho", 0.4367, 0.0377, 0.8182], ["O", 0.6548, 0.3596, 0.6499], ["Ho", 0.1991, 0.2056, 0.9343], ["Ti", 0.9433, 0.5109, 0.8705], ["O", 0.419, 0.678, 0.8983], ["Ho", 0.9478, 0.0946, 0.8685], ["O", 0.2607, 0.3087, 0.7696], ["O", 0.8295, 0.1989, 0.851], ["O", 0.1321, 0.7029, 0.7391], ["O", 0.9742, 0.4842, 0.8325], ["Ho", 0.1722, 0.6562, 0.9345], ["O", 0.5023, 0.9773, 0.9633], ["O", 0.8705, 0.2928, 0.7591], ["O", 0.9793, 0.5346, 0.6831], ["Ti", 0.028, 0.5019, 0.7454], ["Ho", 0.7458, 0.0358, 0.6598], ["O", 0.8028, 0.8878, 0.8096], ["Ho", 0.6455, 0.8072, 0.8853], ["O", 0.3524, 0.1315, 0.7917], ["N", 0.2461, 0.6172, 0.6513], ["O", 0.0589, 0.9798, 0.8412], ["O", 0.6216, 0.3212, 0.7651], ["Ho", 0.8303, 0.8033, 0.6771], ["N", 0.665, 0.8091, 0.9508], ["Ti", 0.4903, 0.3486, 0.6645], ["O", 0.2648, 0.6135, 0.8475], ["Ho", 0.1531, 0.1035, 0.666], ["O", 0.2686, 0.8605, 0.8437], ["O", 0.3273, 0.0248, 0.7281], ["N", 0.1241, 0.4963, 0.7774], ["O", 0.5447, 0.015, 0.647], ["Ti", 0.3508, 0.7665, 0.8699], ["Ho", 0.162, 0.6677, 0.8114], ["Ti", 0.6827, 0.1976, 0.7657], ["O", 0.2395, 0.3831, 0.961], ["O", 0.2768, 0.8302, 0.9004], ["Ho", 0.3443, 0.5288, 0.769], ["O", 0.9382, 0.993, 0.6483], ["Ho", 0.1458, 0.9055, 0.8752], ["O", 0.5707, 0.0523, 0.7418], ["Ti", 0.7057, 0.5292, 0.7671], ["O", 0.0938, 0.2385, 0.8965], ["N", 0.1899, 0.1738, 0.7128], ["Ti", 0.695, 0.1892, 0.8777], ["Ho", 0.1713, 0.1489, 0.8076], ["O", 0.5264, 0.8675, 0.8529], ["O", 0.2833, 0.102, 0.8986], ["O", 0.1641, 0.2953, 0.6485], ["Ho", 0.7747, 0.4896, 0.6896], ["O", 0.002, 0.7127, 0.7934], ["N", 0.3701, 0.1789, 0.6503], ["Ho", 0.4772, 0.294, 0.8851], ["O", 0.8788, 0.2464, 0.644], ["O", 0.7361, 0.0335, 0.8935], ["Ho", 0.4914, 0.0827, 0.6875], ["O", 0.3767, 0.8458, 0.6947], ["Ti", 0.1448, 0.9992, 0.7272], ["Ho", 0.8659, 0.8114, 0.9386], ["O", 0.5364, 0.504, 0.7539], ["N", 0.7706, 0.5837, 0.9556], ["O", 0.9764, 0.1316, 0.7857], ["N", 0.6689, 0.8524, 0.7014], ["O", 0.8601, 0.536, 0.7433], ["N", 0.0521, 0.9491, 0.7645], ["Ho", 0.2462, 0.4198, 0.8715], ["O", 0.4757, 0.6204, 0.8061], ["O", 0.8134, 0.2219, 0.9623], ["O", 0.9937, 0.509, 0.9594]]}, "structure_after_r2scan": {"lattice_angstrom": [[9.567, 5.524, 0.0], [-9.567, 5.524, 0.0], [0.0, 0.0, 46.121]], "sites_fractional": [["Ga", 0.0032, 0.5037, 0.6016], ["Ga", 0.1647, 0.8433, 0.6082], ["Ga", 0.9835, 0.9946, 0.6081], ["Ga", 0.1713, 0.3263, 0.6105], ["Ga", 0.314, 0.6556, 0.6127], ["Ga", 0.3374, 0.1635, 0.6093], ["Ga", 0.4959, 0.5016, 0.6101], ["Ga", 0.6534, 0.8226, 0.607], ["Ga", 0.5014, 0.9984, 0.6092], ["Ga", 0.663, 0.3332, 0.609], ["Ga", 0.8315, 0.6624, 0.6103], ["Ga", 0.8418, 0.1869, 0.606], ["N", 0.1638, 0.6749, 0.5939], ["N", 0.3381, 0.0012, 0.5941], ["N", 0.1627, 0.1566, 0.5955], ["N", 0.3297, 0.498, 0.5956], ["N", 0.4865, 0.8239, 0.5953], ["N", 0.4984, 0.336, 0.5948], ["N", 0.6656, 0.6619, 0.5948], ["N", 0.8215, 0.0032, 0.5948], ["N", 0.6663, 0.1707, 0.5943], ["N", 0.8318, 0.4972, 0.5948], ["N", 0.9909, 0.8317, 0.5945], ["N", 0.0134, 0.3417, 0.5928], ["Ga", 0.1691, 0.6699, 0.5516], ["Ga", 0.3346, 0.0008, 0.5522], ["Ga", 0.1666, 0.1653, 0.5528], ["Ga", 0.333, 0.5002, 0.5532], ["Ga", 0.4971, 0.8318, 0.5529], ["Ga", 0.4993, 0.334, 0.5526], ["Ga", 0.6662, 0.6652, 0.5525], ["Ga", 0.8314, 0.9999, 0.5522], ["Ga", 0.6655, 0.1669, 0.5521], ["Ga", 0.8314, 0.4998, 0.5517], ["Ga", 0.9986, 0.8329, 0.5524], ["Ga", 0.0027, 0.3336, 0.5508], ["N", 0.0, 0.5, 0.5382], ["N", 0.1667, 0.8333, 0.5382], ["N", 0.0, 0.0, 0.5382], ["N", 0.1667, 0.3333, 0.5382], ["N", 0.3333, 0.6667, 0.5382], ["N", 0.3333, 0.1667, 0.5382], ["N", 0.5, 0.5, 0.5382], ["N", 0.6667, 0.8333, 0.5382], ["N", 0.5, 0.0, 0.5382], ["N", 0.6667, 0.3333, 0.5382], ["N", 0.8333, 0.6667, 0.5382], ["N", 0.8333, 0.1667, 0.5382], ["Ga", 0.0, 0.5, 0.4957], ["Ga", 0.1667, 0.8333, 0.4957], ["Ga", 0.0, 0.0, 0.4957], ["Ga", 0.1667, 0.3333, 0.4957], ["Ga", 0.3333, 0.6667, 0.4957], ["Ga", 0.3333, 0.1667, 0.4957], ["Ga", 0.5, 0.5, 0.4957], ["Ga", 0.6667, 0.8333, 0.4957], ["Ga", 0.5, 0.0, 0.4957], ["Ga", 0.6667, 0.3333, 0.4957], ["Ga", 0.8333, 0.6667, 0.4957], ["Ga", 0.8333, 0.1667, 0.4957], ["N", 0.1667, 0.6667, 0.4818], ["N", 0.3333, 1.0, 0.4818], ["N", 0.1667, 0.1667, 0.4818], ["N", 0.3333, 0.5, 0.4818], ["N", 0.5, 0.8333, 0.4818], ["N", 0.5, 0.3333, 0.4818], ["N", 0.6667, 0.6667, 0.4818], ["N", 0.8333, 1.0, 0.4818], ["N", 0.6667, 0.1667, 0.4818], ["N", 0.8333, 0.5, 0.4818], ["N", 0.0, 0.8333, 0.4818], ["N", 1.0, 0.3333, 0.4818], ["Ga", 0.1667, 0.6667, 0.4394], ["Ga", 0.3333, 1.0, 0.4394], ["Ga", 0.1667, 0.1667, 0.4394], ["Ga", 0.3333, 0.5, 0.4394], ["Ga", 0.5, 0.8333, 0.4394], ["Ga", 0.5, 0.3333, 0.4394], ["Ga", 0.6667, 0.6667, 0.4394], ["Ga", 0.8333, 1.0, 0.4394], ["Ga", 0.6667, 0.1667, 0.4394], ["Ga", 0.8333, 0.5, 0.4394], ["Ga", 0.0, 0.8333, 0.4394], ["Ga", 1.0, 0.3333, 0.4394], ["N", 0.0, 0.5, 0.4255], ["N", 0.1667, 0.8333, 0.4255], ["N", 0.0, 0.0, 0.4255], ["N", 0.1667, 0.3333, 0.4255], ["N", 0.3333, 0.6667, 0.4255], ["N", 0.3333, 0.1667, 0.4255], ["N", 0.5, 0.5, 0.4255], ["N", 0.6667, 0.8333, 0.4255], ["N", 0.5, 0.0, 0.4255], ["N", 0.6667, 0.3333, 0.4255], ["N", 0.8333, 0.6667, 0.4255], ["N", 0.8333, 0.1667, 0.4255], ["Ga", 0.0, 0.5, 0.3831], ["Ga", 0.1667, 0.8333, 0.3831], ["Ga", 0.0, 0.0, 0.3831], ["Ga", 0.1667, 0.3333, 0.3831], ["Ga", 0.3333, 0.6667, 0.3831], ["Ga", 0.3333, 0.1667, 0.3831], ["Ga", 0.5, 0.5, 0.3831], ["Ga", 0.6667, 0.8333, 0.3831], ["Ga", 0.5, 0.0, 0.3831], ["Ga", 0.6667, 0.3333, 0.3831], ["Ga", 0.8333, 0.6667, 0.3831], ["Ga", 0.8333, 0.1667, 0.3831], ["N", 0.1667, 0.6667, 0.3692], ["N", 0.3333, 1.0, 0.3692], ["N", 0.1667, 0.1667, 0.3692], ["N", 0.3333, 0.5, 0.3692], ["N", 0.5, 0.8333, 0.3692], ["N", 0.5, 0.3333, 0.3692], ["N", 0.6667, 0.6667, 0.3692], ["N", 0.8333, 1.0, 0.3692], ["N", 0.6667, 0.1667, 0.3692], ["N", 0.8333, 0.5, 0.3692], ["N", 0.0, 0.8333, 0.3692], ["N", 1.0, 0.3333, 0.3692], ["H", 0.3333, 1.0, 0.3471], ["H", 0.1667, 0.1667, 0.3471], ["H", 0.3333, 0.5, 0.3471], ["H", 0.5, 0.8333, 0.3471], ["H", 0.6667, 0.6667, 0.3471], ["H", 0.6667, 0.1667, 0.3471], ["H", 0.8333, 0.5, 0.3471], ["H", 0.0, 0.8333, 0.3471], ["H", 1.0, 0.3333, 0.3471], ["Ga", 0.0075, 0.5011, 0.0016], ["Ga", 0.1671, 0.8351, 0.9981], ["Ga", 0.0056, 0.0059, 0.9977], ["Ga", 0.1798, 0.3401, 0.9982], ["Ga", 0.3382, 0.6711, 0.0012], ["Ga", 0.3393, 0.167, 0.9965], ["Ga", 0.5029, 0.4998, 0.0089], ["Ga", 0.6669, 0.8284, 0.9933], ["Ga", 0.4989, 0.9945, 0.0019], ["Ga", 0.666, 0.3307, 0.006], ["Ga", 0.8286, 0.648, 0.9946], ["Ga", 0.8376, 0.1786, 0.9989], ["N", 0.1712, 0.6713, 0.0143], ["N", 0.3331, 0.9989, 0.014], ["N", 0.1724, 0.1694, 0.0129], ["N", 0.338, 0.5042, 0.0157], ["N", 0.5084, 0.8314, 0.0141], ["N", 0.5012, 0.3325, 0.0156], ["N", 0.6727, 0.6679, 0.0125], ["N", 0.8327, 0.003, 0.0103], ["N", 0.6661, 0.1648, 0.0151], ["N", 0.8363, 0.4951, 0.0148], ["N", 0.995, 0.829, 0.011], ["N", 0.0096, 0.3344, 0.0135], ["Ga", 0.1678, 0.6687, 0.0562], ["Ga", 0.3324, 0.9995, 0.0557], ["Ga", 0.1671, 0.1667, 0.0551], ["Ga", 0.3314, 0.5003, 0.0576], ["Ga", 0.5021, 0.8327, 0.0559], ["Ga", 0.4985, 0.3308, 0.058], ["Ga", 0.6708, 0.6709, 0.0558], ["Ga", 0.8328, 0.9999, 0.0541], ["Ga", 0.6667, 0.165, 0.0572], ["Ga", 0.8349, 0.5015, 0.0569], ["Ga", 0.9996, 0.8329, 0.0543], ["Ga", 0.0015, 0.3329, 0.0559], ["N", 0.0, 0.5, 0.0702], ["N", 0.1667, 0.8333, 0.0702], ["N", 0.0, 0.0, 0.0702], ["N", 0.1667, 0.3333, 0.0702], ["N", 0.3333, 0.6667, 0.0702], ["N", 0.3333, 0.1667, 0.0702], ["N", 0.5, 0.5, 0.0702], ["N", 0.6667, 0.8333, 0.0702], ["N", 0.5, 0.0, 0.0702], ["N", 0.6667, 0.3333, 0.0702], ["N", 0.8333, 0.6667, 0.0702], ["N", 0.8333, 0.1667, 0.0702], ["Ga", 0.0, 0.5, 0.1126], ["Ga", 0.1667, 0.8333, 0.1126], ["Ga", 0.0, 0.0, 0.1126], ["Ga", 0.1667, 0.3333, 0.1126], ["Ga", 0.3333, 0.6667, 0.1126], ["Ga", 0.3333, 0.1667, 0.1126], ["Ga", 0.5, 0.5, 0.1126], ["Ga", 0.6667, 0.8333, 0.1126], ["Ga", 0.5, 0.0, 0.1126], ["Ga", 0.6667, 0.3333, 0.1126], ["Ga", 0.8333, 0.6667, 0.1126], ["Ga", 0.8333, 0.1667, 0.1126], ["N", 0.1667, 0.6667, 0.1265], ["N", 0.3333, 1.0, 0.1265], ["N", 0.1667, 0.1667, 0.1265], ["N", 0.3333, 0.5, 0.1265], ["N", 0.5, 0.8333, 0.1265], ["N", 0.5, 0.3333, 0.1265], ["N", 0.6667, 0.6667, 0.1265], ["N", 0.8333, 1.0, 0.1265], ["N", 0.6667, 0.1667, 0.1265], ["N", 0.8333, 0.5, 0.1265], ["N", 0.0, 0.8333, 0.1265], ["N", 1.0, 0.3333, 0.1265], ["Ga", 0.1667, 0.6667, 0.1689], ["Ga", 0.3333, 1.0, 0.1689], ["Ga", 0.1667, 0.1667, 0.1689], ["Ga", 0.3333, 0.5, 0.1689], ["Ga", 0.5, 0.8333, 0.1689], ["Ga", 0.5, 0.3333, 0.1689], ["Ga", 0.6667, 0.6667, 0.1689], ["Ga", 0.8333, 1.0, 0.1689], ["Ga", 0.6667, 0.1667, 0.1689], ["Ga", 0.8333, 0.5, 0.1689], ["Ga", 0.0, 0.8333, 0.1689], ["Ga", 1.0, 0.3333, 0.1689], ["N", 0.0, 0.5, 0.1828], ["N", 0.1667, 0.8333, 0.1828], ["N", 0.0, 0.0, 0.1828], ["N", 0.1667, 0.3333, 0.1828], ["N", 0.3333, 0.6667, 0.1828], ["N", 0.3333, 0.1667, 0.1828], ["N", 0.5, 0.5, 0.1828], ["N", 0.6667, 0.8333, 0.1828], ["N", 0.5, 0.0, 0.1828], ["N", 0.6667, 0.3333, 0.1828], ["N", 0.8333, 0.6667, 0.1828], ["N", 0.8333, 0.1667, 0.1828], ["Ga", 0.0, 0.5, 0.2252], ["Ga", 0.1667, 0.8333, 0.2252], ["Ga", 0.0, 0.0, 0.2252], ["Ga", 0.1667, 0.3333, 0.2252], ["Ga", 0.3333, 0.6667, 0.2252], ["Ga", 0.3333, 0.1667, 0.2252], ["Ga", 0.5, 0.5, 0.2252], ["Ga", 0.6667, 0.8333, 0.2252], ["Ga", 0.5, 0.0, 0.2252], ["Ga", 0.6667, 0.3333, 0.2252], ["Ga", 0.8333, 0.6667, 0.2252], ["Ga", 0.8333, 0.1667, 0.2252], ["N", 0.1667, 0.6667, 0.2391], ["N", 0.3333, 1.0, 0.2391], ["N", 0.1667, 0.1667, 0.2391], ["N", 0.3333, 0.5, 0.2391], ["N", 0.5, 0.8333, 0.2391], ["N", 0.5, 0.3333, 0.2391], ["N", 0.6667, 0.6667, 0.2391], ["N", 0.8333, 1.0, 0.2391], ["N", 0.6667, 0.1667, 0.2391], ["N", 0.8333, 0.5, 0.2391], ["N", 0.0, 0.8333, 0.2391], ["N", 1.0, 0.3333, 0.2391], ["H", 0.3333, 1.0, 0.2612], ["H", 0.1667, 0.1667, 0.2612], ["H", 0.3333, 0.5, 0.2612], ["H", 0.5, 0.8333, 0.2612], ["H", 0.6667, 0.6667, 0.2612], ["H", 0.6667, 0.1667, 0.2612], ["H", 0.8333, 0.5, 0.2612], ["H", 0.0, 0.8333, 0.2612], ["H", 1.0, 0.3333, 0.2612], ["O", 0.7029, 0.528, 0.8085], ["Ti", 0.5504, 0.524, 0.829], ["Ho", 0.0694, 0.4022, 0.6703], ["Ho", 0.3714, 0.0147, 0.9351], ["Ho", 0.9496, 0.2828, 0.8111], ["O", 0.0912, 0.411, 0.7191], ["O", 0.5785, 0.1181, 0.9113], ["O", 0.6378, 0.8026, 0.6467], ["O", 0.108, 0.2605, 0.8358], ["O", 0.5316, 0.1432, 0.8549], ["O", 0.0197, 0.0198, 0.9575], ["O", 0.8321, 0.6424, 0.65], ["O", 0.7049, 0.6187, 0.7059], ["O", 0.3929, 0.4004, 0.9078], ["O", 0.1792, 0.8349, 0.9578], ["Ti", 0.9875, 0.741, 0.7612], ["O", 0.1639, 0.8823, 0.6463], ["N", 0.6621, 0.856, 0.7591], ["Ho", 0.4451, 0.5685, 0.9398], ["O", 0.8852, 0.8764, 0.8934], ["Ti", 0.6299, 0.6975, 0.7333], ["O", 0.4804, 0.4938, 0.6512], ["O", 0.8972, 0.0332, 0.7325], ["Ho", 0.8752, 0.7501, 0.8295], ["Ho", 0.153, 0.7463, 0.6797], ["O", 0.4308, 0.6399, 0.728], ["O", 0.6437, 0.0856, 0.7996], ["N", 0.8003, 0.7183, 0.7618], ["N", 0.0432, 0.8702, 0.6987], ["Ho", 0.5891, 0.8448, 0.8069], ["Ho", 0.4517, 0.694, 0.677], ["O", 0.6652, 0.6665, 0.8538], ["O", 0.0166, 0.5179, 0.9048], ["Ho", 0.4066, 0.2451, 0.7478], ["O", 0.9607, 0.6812, 0.8649], ["N", 0.4221, 0.3675, 0.8468], ["Ti", 0.7155, 0.986, 0.7261], ["N", 0.7458, 0.3635, 0.8851], ["Ho", 0.8331, 0.418, 0.9366], ["O", 0.7177, 0.1198, 0.6977], ["Ho", 0.0736, 0.2321, 0.7432], ["O", 0.3412, 0.6606, 0.9616], ["Ho", 0.686, 0.0311, 0.9387], ["N", 0.3763, 0.1873, 0.9577], ["O", 0.3777, 0.8155, 0.7911], ["Ti", 0.8683, 0.9271, 0.7708], ["Ho", 0.3642, 0.838, 0.7432], ["O", 0.5374, 0.2981, 0.7018], ["Ho", 0.4286, 0.0221, 0.8168], ["O", 0.6519, 0.3542, 0.6491], ["Ho", 0.2088, 0.2051, 0.9335], ["Ti", 0.9235, 0.4996, 0.8708], ["O", 0.4289, 0.6818, 0.9007], ["Ho", 0.9529, 0.0894, 0.8686], ["O", 0.263, 0.3028, 0.7701], ["O", 0.8257, 0.1802, 0.8494], ["O", 0.1314, 0.7027, 0.7412], ["O", 0.9836, 0.4694, 0.8355], ["Ho", 0.1792, 0.6601, 0.9367], ["O", 0.5041, 0.9757, 0.9631], ["O", 0.8694, 0.28, 0.7611], ["O", 0.9815, 0.5325, 0.6846], ["Ti", 0.0294, 0.4929, 0.7469], ["Ho", 0.7458, 0.0302, 0.6599], ["O", 0.803, 0.8857, 0.8101], ["Ho", 0.6529, 0.8041, 0.8862], ["O", 0.349, 0.1197, 0.7904], ["N", 0.2443, 0.611, 0.6518], ["O", 0.0604, 0.9712, 0.8413], ["O", 0.6205, 0.3086, 0.7654], ["Ho", 0.8309, 0.798, 0.6769], ["N", 0.6718, 0.8099, 0.9504], ["Ti", 0.4864, 0.3372, 0.6653], ["O", 0.2566, 0.5995, 0.8537], ["Ho", 0.1493, 0.0871, 0.6674], ["O", 0.2701, 0.8496, 0.8445], ["O", 0.3326, 0.0161, 0.7286], ["N", 0.1271, 0.4897, 0.7784], ["O", 0.5472, 0.0135, 0.648], ["Ti", 0.3571, 0.7637, 0.8719], ["Ho", 0.1646, 0.6541, 0.8149], ["Ti", 0.6805, 0.1842, 0.7662], ["O", 0.2485, 0.3808, 0.9608], ["O", 0.2723, 0.8196, 0.9008], ["Ho", 0.349, 0.5219, 0.7692], ["O", 0.9372, 0.9867, 0.6482], ["Ho", 0.1438, 0.8948, 0.8751], ["O", 0.5719, 0.0401, 0.7413], ["Ti", 0.7077, 0.5184, 0.7686], ["O", 0.101, 0.2379, 0.8958], ["N", 0.1998, 0.168, 0.7142], ["Ti", 0.6856, 0.1686, 0.8752], ["Ho", 0.1677, 0.1344, 0.8065], ["O", 0.5312, 0.8572, 0.8539], ["O", 0.2822, 0.092, 0.8983], ["O", 0.158, 0.2848, 0.6497], ["Ho", 0.7749, 0.4843, 0.6865], ["O", 0.0107, 0.7088, 0.7989], ["N", 0.3659, 0.171, 0.6505], ["Ho", 0.4838, 0.2808, 0.8849], ["O", 0.8777, 0.2428, 0.6448], ["O", 0.7464, 0.0285, 0.8935], ["Ho", 0.4979, 0.0751, 0.69], ["O", 0.3778, 0.8364, 0.6954], ["Ti", 0.1482, 0.9893, 0.7272], ["Ho", 0.8737, 0.8166, 0.9386], ["O", 0.5384, 0.4957, 0.7544], ["N", 0.7996, 0.5935, 0.9549], ["O", 0.9803, 0.1235, 0.7856], ["N", 0.6704, 0.8415, 0.7015], ["O", 0.8686, 0.5285, 0.749], ["N", 0.0553, 0.9383, 0.7653], ["Ho", 0.2585, 0.4041, 0.8696], ["O", 0.4717, 0.6107, 0.8074], ["O", 0.8109, 0.224, 0.961], ["O", 0.0159, 0.509, 0.9627]]}, "definitions": "The barrier for holes is the channel's valence edge less the insulator's, and that for electrons is the insulator's conduction edge less the channel's. By our own rule, the glass's valence edge passes over one filled level for every 20 anions, which in oxides usually puts it 0.2 to 0.7 eV under the highest, and with nitrogen can put it further. Its conduction edge passes over up to as many empty levels that are spread over fewer than ten atoms.", "run_times": ["r²SCAN and HSE06 on the channel's crystal in our DFT code (4 atoms): 11 s on 16 vCPUs (Intel Xeon).", "melt, quench and vibrations of the glass with PET-MAD, 6 runs (100 atoms): 1,833 to 1,997 s each on 4 vCPUs (AMD EPYC).", "r²SCAN relaxation of the glass in our DFT code, 6 runs (100 atoms): 248 to 917 s each on 16 vCPUs (AMD EPYC, Intel Xeon).", "levels of the glass in our DFT code, once with HSE06 and twice with dielectric-dependent PBE0, 6 runs (100 atoms): 270 to 608 s each on 16 vCPUs (AMD EPYC, Intel Xeon).", "melt and quench of the insulator on the channel with PET-MAD, 10 runs (284 atoms): 1,240 to 1,895 s each on 16 vCPUs (AMD EPYC).", "r²SCAN relaxation of the stack in our DFT code, 10 runs (374 atoms): 400 to 1,281 s each on 16 vCPUs (AMD EPYC, Intel Xeon)."]}